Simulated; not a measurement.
{"formula": "Ca2Ag2Au15", "space_group": "R-3m", "property": "relaxed structure and formation energy", "method": {"name": "r²SCAN", "program": "dft", "known_error": "On alloys and other crystals with few anions or none in our tests, it missed measured formation enthalpies by 0.05 eV per atom and volumes by 1.5% on average. Its competing phases and elements may have used any of our builds. Put on one zero, their energies agreed within 0.13 meV per atom in nine of ten, but about one magnetic run in fifty ended in another state."}, "notes": ["A learned potential took the relaxation's first steps, and DFT finished it. No distortion of lower symmetry was looked for, except any that an order of spins or orbitals brings, so the crystal may be unstable against one.", "The values with spin–orbit coupling rest on a further run, with no atom moved. All the others leave it out.", "The hull is built from a list of measured and predicted phases of these elements, in the same method. Most of those were relaxed by a learned potential and then loosely by DFT, which in a few left the potential's cell as it was.", "In our tests the cohesive energies of 22 transition metals missed by 0.4 eV per atom on average, and a compound carries its elements' errors in proportion.", "The states at the Fermi level are averaged over about 0.1 eV.", "A label such as Au1 counts that element's sites, in the structure's order.", "The formation energy is relative to fcc Ca, fcc Ag and fcc Au.", "Our list of phases has no other structure of this formula, so none was compared."], "structure": {"cell": {"a": 9.545, "c": 14.143}, "sites": [["Ca", "6c", 0, 0, 0.3445], ["Ag", "6c", 0, 0, 0.0979], ["Au", "9d", 0.5, 0, 0.5], ["Au", "18f", 0.3079, 0, 0], ["Au", "18h", 0.1643, 0.8357, 0.4859]], "relaxed_in": "r²SCAN", "before_relaxation": {"source": "a calculated one from the Alexandria database", "space_group": "R-3m", "cell": {"a": 9.611, "c": 14.392}, "sites": [["Ca", "6c", 0, 0, 0.3435], ["Ag", "6c", 0, 0, 0.0977], ["Au", "9d", 0.5, 0, 0.5], ["Au", "18f", 0.3073, 0, 0], ["Au", "18h", 0.1642, 0.8358, 0.4852]]}}, "values": {"formation_energy_eV_per_atom": -0.278, "energy_above_hull_meV_per_atom": 27, "cohesive_energy_eV_per_atom": 3.5, "band_gap_eV": 0.0, "states_at_fermi_level_per_eV_per_atom": 0.24, "unenhanced_sommerfeld_coefficient_mJ_per_K2_per_mol_of_atoms": 0.57, "density_g_per_cm3": 14.51, "volume_Å3_per_atom": 19.58, "magnetic_order": "none", "formation_energy_with_spin_orbit_eV_per_atom": -0.284, "band_gap_with_spin_orbit_eV": 0.0, "states_at_fermi_level_with_spin_orbit_per_eV_per_atom": 0.25, "dimensions_of_bonding": 3, "is_polar": false, "nearest_neighbours_Å": {"Au–Au": 2.74, "Ag–Ag": 2.77, "Ca–Au": 3.31}, "neighbours": {"Ca": "18 Au at 3.31 to 3.73 Å and 1 Ag at 3.49 Å", "Ag": "1 Ag at 2.77 Å, 12 Au (3 at 2.92, 3 at 3.03 and 6 at 3.25 Å) and 1 Ca at 3.49 Å", "Au1": "8 Au (4 at 2.78 and 4 at 2.79 Å), 2 Ag at 2.92 Å and 2 Ca at 3.73 Å [icosahedron]", "Au2": "8 Au at 2.79 to 2.96 Å, 2 Ag at 3.25 Å and 2 Ca at 3.31 Å", "Au3": "8 Au at 2.74 to 2.96 Å, 1 Ag at 3.03 Å and 3 Ca (1 at 3.37, 1 at 3.62 and 1 at 3.63 Å) [distorted icosahedron]"}, "lowest_mixture_of_other_formulas": [{"formula": "CaAu6", "space_group": "C2/c", "share_of_atoms": 0.737, "formation_energy_eV_per_atom": -0.388, "structure_is_from": "OQMD"}, {"formula": "Ag2Au3", "space_group": "P4/m", "share_of_atoms": 0.263, "formation_energy_eV_per_atom": -0.071, "structure_is_from": "OQMD"}], "energy_above_that_mixture_meV_per_atom": 27}, "notes_on_the_results": {"notes": ["No lower state came from starting with parallel spins."]}, "run_times": {"relaxation_and_ground_state": ["The learned potential PET-MAD, first guess at the structure, which DFT may not use (19 atoms): 23 s on 4 vCPUs (AMD EPYC).", "r²SCAN single point, 2 runs (19 atoms): 35 s (108 k-points, light settings) and 36 s (32 k-points, spin-polarised) on 4 vCPUs (Intel Xeon).", "r²SCAN single point, 3 runs (19 atoms): from 13 s (108 k-points, spin-polarised, light settings) to 18 s (256 k-points) on 16 vCPUs (Intel Xeon), summing to 44 s.", "r²SCAN relaxation, 2 runs (19 atoms): 19 s (108 k-points, 5 steps) and 38 s (256 k-points, 7 steps) on 16 vCPUs (Intel Xeon).", "r²SCAN single point with band energies (19 atoms, 112 k-points, bands at 101 k-points): 54 s on 16 vCPUs (Intel Xeon).", "r²SCAN single point with density of states (19 atoms, 50 k-points, 400-point k-mesh for the density of states): 15 s on 16 vCPUs (Intel Xeon).", "r²SCAN+SOC single point with density of states (19 atoms, 50 k-points, 400-point k-mesh for the density of states): 55 s on 16 vCPUs (Intel Xeon).", "Together these used 66 vCPU-minutes."]}}